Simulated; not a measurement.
{"formula": "Zr2C", "space_group": "P-3m1", "property": "optical response and colour of a metal", "method": {"name": "r²SCAN", "program": "dft", "known_error": "In our tests on 21 metals, its reflectance near 633 nm missed the measured one by 4 percentage points in the median, but by 19 to 28 in copper, TiN and AuAl₂, and in an earlier test by 38 in VN."}, "notes": ["The spectrum is that of independent particles, without local fields or spin–orbit coupling. The free electrons' damping isn't calculated, but taken as 0.1 eV. The transitions between bands are smeared by 0.1 eV, and their lifetimes, which would smooth peaks and dips, are left out.", "A reflectance is a flat surface's at normal incidence, and the colour is that of its mirror reflection in daylight. They and ε are means over polarisations. The film is free-standing and has that mean ε, and the sunlight is AM1.5G. The sphere is far smaller than the wavelength, and a value for a range is a mean over photon energy. The dip is the lowest clear local minimum from 390 to 750 nm, and its place is only rough.", "These are the figures of the magnetic order that is given, and can change much with that order. The plasma energy and colour can be far off if the moments are false.", "The lowest plasmon is taken as the first energy at which ε₁ rises through zero with an ε₂ under 2, or under 5 if that zero is sharp. The strongest peak of energy loss can lie far higher. Over 8 eV ε₁ often grazes zero, so the plasmon can be many eV wide, and another zero could have counted. Its energy hasn't been tested against measurement."], "caution": "The crystal's structure or ground state is in some doubt; see the notes after the results.", "values": {"unscreened_plasma_energy_of_free_electrons_eV": 2.8, "least_unscreened_plasma_energy_over_polarisations_eV": 1.98, "polarisation_of_plasmon_and_onset": "across c", "lowest_plasmon_eV": 16.1, "interband_onset_eV": null, "reflectance_percent": {"450 nm": 35, "550 nm": 40, "633 nm": 47, "650 nm": 47}, "permittivity_at_633_nm": {"ε1": 1.6, "ε2": 15}, "dip_in_reflectance": {"wavelength_nm": 480, "reflectance_percent": 33}, "interband_ε2": {"0.5 eV": 22, "0.75 eV": 38, "1 eV": 47, "1.25 eV": 25, "1.5 eV": 16, "2 eV": 15, "3 eV": 14, "5 eV": 9.0}, "colour_CIELAB": {"L*": 70, "a*": 7, "b*": 7, "C*": 10}, "sunlight_absorbed_by_an_opaque_piece_percent": 50, "daylight_through_a_10_nm_film_percent": 39, "width_of_hyperbolic_range_eV": 0.0, "absorption_of_a_small_sphere_in_water_um2_per_um3": {"400 to 700 nm": 15, "700 to 1350 nm": 6.6}, "mean_interband_ε2_from_800_to_2500_nm": 31}, "structure": {"cell": {"a": 3.324, "c": 5.458}, "sites": [["Zr", "2d", "1/3", "2/3", 0.2324], ["C", "1a", 0, 0, 0]], "relaxed_in": "r²SCAN", "starting_structure": "a calculated one, made by putting other elements into a structure from the Materials Project or the Crystallography Open Database and relaxing it with the learned potential PET-OMat"}, "ground_state": {"method": "r²SCAN", "program": "dft", "energy_above_hull_meV_per_atom": 45, "magnetic_order": "antiferromagnetic"}, "notes_on_the_results": {"notes": ["The free electrons' plasma energy is 2.80 eV (3.1 across c and 2.0 along c). The plasmon is given for light polarised across c, where the crystal conducts best. That polarisation's ε₁ first rises through zero at 0.42 eV, but with an ε₂ of 29 that is too damped to count as a plasmon. The lowest zero that is sharp, or has little loss, is the plasmon at 16.10 eV.", "Up to 8 eV, the mean ε₂ of the transitions between bands has local peaks of 45 at 1.0 eV, 15 at 3.2 eV and 10 at 5.6 eV. For light polarised across c, the ε₂ of the transitions between bands is already over 1 at 0.3 eV, the lowest energy that is looked at, so no onset is given. A clear window, in which it stays under 1 just above the plasmon, is looked for only where the plasmon lies under 5 eV.", "At 633 nm, depending on the polarisation, it reflects 47% across c and 49% along c, a contrast of 3 points by the unrounded values.", "Between 0.5 and 5 eV, a small sphere of it in water absorbs with its most prominent peak at 2.32 eV, where its cross-section for each volume is 19 μm² per μm³ and ε is 0.76 + 8.9i for the polarisation that absorbs most. By 5 eV that cross-section has risen further, to 52. The sphere's plasmon needs ε₁ near −3.5 and a small ε₂.", "From 6.09 eV to 6.89 eV, ε₁ is negative for one polarisation and positive for another, and that is the widest of several such stretches. But to count as hyperbolic it has to be larger in size than ε₂ in both, and no such range is 0.05 eV wide. Within that stretch it comes nearest at 6.47 eV, where ε is −1.2 + 4.9i across c and 1.8 + 7.2i along c.", "The remaining notes are on the crystal's structure and ground state.", "The crystal lies 45 meV per atom above another structure of this formula, one built by analogy with a form of Ti₂C, in space group Fd-3m.", "Only some starts reach its moments, and DFT often gives such a metal moments that the real one lacks, so this one's may not be real."]}, "run_times": {"this_property": ["r²SCAN single point with independent-particle optics (3 atoms, 4,356 k-points, 2,178-point k-mesh for the optics, 42 bands, k·p interpolation between the k-points, spin-polarised): 78 s on 4 vCPUs (AMD EPYC)."]}}